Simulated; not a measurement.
{"property": "capture of carriers at a defect's level", "host": "monoclinic HfO₂", "formula": "HfO2", "space_group": "P2_1/c", "defect": "an interstitial Mo", "symbol": "Mo_i", "level": "(+3/+2)", "method": "Every value is calculated by DFT, and not measured, in our plane-wave PAW DFT code. Each is under its method's name: the screened hybrid HSE06; DD-r²SCAN, which is r²SCAN with a share of 1/ε∞ = 0.22 of unscreened exact exchange; the middle-range hybrid HISS; or plain r²SCAN, whose gap is too narrow. The cell has 144 sites, on r²SCAN's lattice, with one mean-value k-point and smooth cutoffs centred on 510 eV (HSE06 and HISS) and 540 eV (DD-r²SCAN and r²SCAN). Each charge's start came from a search of many sites, shapes and spins in r²SCAN and HSE06. HSE06 relaxed those starts. To find two states that a downhill path joins, one charge's structure is then given the other charge and relaxed. Each method relaxed both states at those spins, and followed each along the line through the minima, with closed shells kept unpolarised. Lower electronic states were searched for at both minima's structures, and not at the other points. The points take a looser SCF tolerance than the default, which moved a test's energy by under 0.2 meV. Where the carrier leaves its orbital on the defect, the difference of the two curves is extended as a straight line. Levels have Kumagai and Oba's correction (Phys. Rev. B 89, 195205), and count from that method's own band edges. The ions beyond the cell are added, as a second vibration that a point charge displaces, to the relaxation energies, Huang–Rhys factors, light, barriers and cross-sections. Cross-sections follow Alkauskas, Yan and Van de Walle (Phys. Rev. B 90, 075202), on each method's anharmonic curves. All take HSE06's electron–phonon coupling with the bands within 26 meV of the edge, uncorrected for the cell's charge, and a point charge's Sommerfeld factor at HSE06's harmonic mean mass. That analysis is by our own code. There is no spin–orbit coupling, dispersion term, vibrational entropy or narrowing of the gap by vibrations.", "lab_check": {"result": "This kind missed most of the marks that were set before it was compared with measurements. Only its levels passed. The figures are HSE06's, mostly for Si, Ge and GaN, and no gate oxide or silicon nitride was checked.", "levels": "Passed in HSE06 and DD-r²SCAN, and missed in the other two. 55 of 57 were found, and missed by 0.13 eV on average (10% of the gap), and by up to 0.67. DD-r²SCAN's missed by 0.13, HISS's by 0.18 and r²SCAN's by 0.28. Differences within a host missed by 0.14 eV, which is 90% of their mean size, though those over 0.2 eV had the right sign in 93% of pairs. The only three in oxides (Ga₂O₃ and ZnO) were all about 0.4 eV too shallow (34 to 71% of their depth). HSE06's gaps of GaN and AlN are 8% too narrow, and the other hybrids' 5 to 16% too wide. Oxides' gaps may be further off.", "relaxation_energies": "Missed. 20 were too large by 0.17 eV on average (53% of the measured mean), as an offset and not a factor, and the other hybrids' were larger still. In GaN about 0.07 eV of that comes from how the measured ones are defined. Changes within a host were good to 28%, and those over 0.1 eV had the right sign in 96% of pairs. Ten phonon energies were 37% too low, largely as they leave out the ions beyond the cell.", "light": "Missed. All 16 energies were too low, by 0.45 eV on average (17%; DD-r²SCAN's missed by 12% and HISS's by 11%) and by up to 1.3 in ZnO, though changes over 0.2 eV within a host all had the right sign. Ten widths in GaN were within 11% on average, but their order was unreliable.", "cross_sections": "Missed badly. 30 of 44 got a value. The 16 that release under three times their relaxation energy were off by a median factor of 10, and by up to 10⁵. The other 14 were off by a median factor of about 6,000, and by up to 10¹⁰ or more, nearly all too low, as were all 7 at attractive centres.", "barriers": "Missed. The cross-sections' own had a value for only 11, which missed by 0.02 eV on average, or as much as their size. Of the 16 classical barriers on the curves, 8 were under 0.1 eV, and the rest were 0.12 to 2.3 eV. So a high barrier or a small cross-section here doesn't show that the real capture is slow."}, "known_error": "A random sample, of 69 levels of 25 defects, was repeated in HSE06 in a cell about twice as large, at one k-point. In gaps over 2 eV the levels moved by 0.3% of the gap on average, the relaxation energies by 1.5% of their mean and the barriers by 5% of theirs. In narrower gaps those were 1.3%, 7% and 27%, the last mostly in a few cases. Cross-sections typically moved under twofold, but at worst by over 10⁵ (in Ge). By the later, fuller set of those repeats, about one in nine distances between the minima, and one in seven Huang–Rhys factors, moved by 10% or more. Searching 26 crossings in all coordinates changed their barriers by about 20% of their mean, and lowered 5 by over 0.1 eV. In a small cell, VASP's HSE06 repeated 172 sums of the two relaxation energies to 0.3% of their mean in the wider gaps, and to 0.5% in the narrower. In one more it ended in another electronic state, and was 55% higher. A barrier that rests on an extended curve is rough. Searching 47 defects again, with three times the random moves, found a state that was over 0.1 eV lower at 5 of their 154 stable charges (3%), all in oxides.", "definitions": "Q is the mass-weighted distance along the straight line from the higher charge's minimum (x = 0) to the lower's (x = 1). A charge's relaxation energy is its energy at the other's structure above its own minimum. Its phonon energy is from the cell's curvature along Q about that minimum, and its Huang–Rhys factor counts the phonons in its relaxation. A barrier on the curves is the least classical energy at which the two states meet, with the carrier at its band's edge. Tunnelling or a crossing off the line can make a real activation energy far lower, and a repulsive centre's field adds to it. Marcus's is (released − λ)²/4λ, for the mean relaxation energy λ, where the two are within twofold. A capture is inverted if it releases more than the final charge's relaxation energy. Light's energies are vertical ones, between the level and that band's edge. They're given where they lie in the gap and both charges keep the carrier on the defect, and don't show that it glows. A width is at half height, for a Gaussian. It takes one vibration along the line for all those in the cell, and so is narrower than they would give wherever soft and stiff ones both take part. A cross-section is for direct capture by many phonons alone, into one final structure, and is the coefficient over √(3kT/m), with the density-of-states mass. It leaves out capture through excited or hydrogen-like states, other vibrations, Auger capture and light, so a real one can be far larger. The carrier is taken to be in its band, though many oxides trap holes by themselves. A host's atom between the sites, with an empty site beside it, has sometimes just swung aside by about 1 Å, with its bonds whole. A small v is a vacancy.", "notes_with_values_in_HSE06_unless_they_name_another_method": ["In this host HSE06 traps a hole with no defect, about 0.11 eV from its band's edge. So a defect binds one only by as much as its level is deeper than that.", "Some of these results are doubtful; see the notes after them."], "band_gap_eV": {"HSE06": 5.72, "DD-r²SCAN": 6.58, "HISS": 6.58, "r²SCAN": 4.59}, "level_above_valence_band_eV": {"HSE06": 3.18, "DD-r²SCAN": 3.55, "HISS": 3.68, "r²SCAN": 2.47}, "distance_between_the_minima_u½Å": {"HSE06": 4.98, "DD-r²SCAN": 4.97, "HISS": 4.98, "r²SCAN": 4.81}, "longest_move_of_an_atom_Å": {"HSE06": 0.34, "DD-r²SCAN": 0.33, "HISS": 0.34, "r²SCAN": 0.32}, "part_of_each_relaxation_energy_from_ions_beyond_the_cell_eV": 0.28, "states": [{"charge": 3, "net_spin_μB": 1, "structure_in_HSE06": "One Mo lies between the sites, with 7 O at 2.03 to 2.29 Å and 1 Hf at 2.50 Å.", "relaxation_energy_eV": {"HSE06": 1.5, "DD-r²SCAN": 1.44, "HISS": 1.51, "r²SCAN": 1.4}, "phonon_energy_meV": {"HSE06": 29, "DD-r²SCAN": 29, "HISS": 29, "r²SCAN": 28}, "Huang_Rhys_factor": {"HSE06": 45.0, "DD-r²SCAN": 44.0, "HISS": 45.0, "r²SCAN": 43.0}}, {"charge": 2, "net_spin_μB": 2, "structure_in_HSE06": "One Mo lies between the sites, with 6 O at 2.06 to 2.23 Å and 3 Hf at 2.56 to 2.84 Å.", "relaxation_energy_eV": {"HSE06": 1.38, "DD-r²SCAN": 1.45, "HISS": 1.51, "r²SCAN": 1.23}, "phonon_energy_meV": {"HSE06": 20, "DD-r²SCAN": 20, "HISS": 21, "r²SCAN": 20}, "Huang_Rhys_factor": {"HSE06": 58.0, "DD-r²SCAN": 61.0, "HISS": 63.0, "r²SCAN": 52.0}}], "electron_capture": {"reaction": "Mo_i(+3) + e⁻ → Mo_i(+2)", "centre": "attractive", "energy_released_eV": {"HSE06": 2.54, "DD-r²SCAN": 3.03, "HISS": 2.9, "r²SCAN": 2.11}, "barrier_rests_on_an_extended_curve_in": "DD-r²SCAN", "Marcus's_barrier_eV": {"HSE06": 0.21, "DD-r²SCAN": 0.44, "HISS": 0.32, "r²SCAN": 0.12}, "emitted_light_eV": {"HSE06": 1.16, "DD-r²SCAN": 1.58, "HISS": 1.38, "r²SCAN": 0.88}, "its_width_at_0_K_eV": {"HSE06": 0.44, "DD-r²SCAN": 0.46, "HISS": 0.47, "r²SCAN": 0.43}, "absorbed_light_that_frees_the_carrier_eV": {"HSE06": 4.04, "DD-r²SCAN": 4.48, "HISS": 4.41, "r²SCAN": 3.52}, "doubts_on_the_cross_section": "An attractive centre often captures much faster through its hydrogen-like states.", "direct_multiphonon_cross_section_at_300_K_cm²": {"HSE06": 1.5e-17, "DD-r²SCAN": 9.5e-21, "HISS": 6.7e-19, "r²SCAN": 7.6e-16}, "its_range_among_the_hybrids_in_decades": 3.2, "in_HSE06": {"coupling_eV_per_u½Å": 0.023, "coupling_taken_at": "Mo_i(+2)", "Sommerfeld_factor_at_300_K": 31.0, "coefficient_at_300_K_cm³_per_s": 1.4e-10, "cross_section_cm²": {"150 K": 1.1e-17, "450 K": 3.2e-17}, "its_activation_energy_near_300_K_eV": 0.03}}, "hole_capture": {"reaction": "Mo_i(+2) + h⁺ → Mo_i(+3)", "centre": "repulsive", "energy_released_eV": {"HSE06": 3.18, "DD-r²SCAN": 3.55, "HISS": 3.68, "r²SCAN": 2.47}, "barrier_rests_on_an_extended_curve_in": "HISS", "Marcus's_barrier_eV": {"HSE06": 0.53, "DD-r²SCAN": 0.76, "HISS": 0.78, "r²SCAN": 0.25}, "emitted_light_eV": {"HSE06": 1.68, "DD-r²SCAN": 2.1, "HISS": 2.17, "r²SCAN": 1.07}, "its_width_at_0_K_eV": {"HSE06": 0.43, "DD-r²SCAN": 0.43, "HISS": 0.44, "r²SCAN": 0.43}, "absorbed_light_that_frees_the_carrier_eV": {"HSE06": 4.56, "DD-r²SCAN": 5.0, "HISS": 5.19, "r²SCAN": 3.71}, "doubts_on_the_cross_section": "A point charge overstates the repulsion of so heavy or weakly screened a carrier.", "direct_multiphonon_cross_section_at_300_K_cm²": {"HSE06": "under 1e-24", "DD-r²SCAN": "under 1e-24", "HISS": "under 1e-24", "r²SCAN": 1.3e-24}, "in_HSE06": {"coupling_eV_per_u½Å": 0.0047, "coupling_taken_at": "Mo_i(+3)", "Sommerfeld_factor_at_300_K": 6.9e-06}}, "agreement_between_methods": {"the_level_lies": {"in the gap's upper half": "HSE06, DD-r²SCAN, HISS and r²SCAN"}, "the_lower_barrier_on_the_curves_is": {"the electron's": "HSE06, DD-r²SCAN, HISS and r²SCAN"}, "the_electron's_capture_is": {"inverted": "HSE06, DD-r²SCAN, HISS and r²SCAN"}, "the_hole's_capture_is": {"inverted": "HSE06, DD-r²SCAN, HISS and r²SCAN"}, "range_of_λ_among_the_hybrids_as_percent_of_its_mean": 5}, "atoms_in_HSE06": {"orbital_that_takes_the_carrier": "By Löwdin's projections at x = 0.5 and one k-point, which can make like atoms differ, it has 67% on Mo1 (mostly d) and 7% on O5 (mostly p), and 1% on the half of the atoms that is furthest from the defect.", "bonds_and_near_distances_that_change_most_Å_from_+3_to_+2": ["O5–Mo1 2.151 → 2.792", "O6–Hf6 2.923 → 2.570", "O5–Hf4 2.384 → 2.125", "Hf3–Mo1 3.037 → 2.843", "Hf2–Mo1 2.859 → 2.716", "Hf5–O7 2.523 → 2.421"], "columns": "atom | place at x = 0, in Å from the defect's middle | move to x = 1, in Å | moments at x = 0 and 1, in μB | Bader charges likewise", "nearest_atoms": ["Mo1 | 0.00 0.00 0.00 | -0.18 -0.06 -0.26 | 0.68 1.41 | 1.84 1.46", "O3 | -1.53 1.20 0.63 | -0.04 -0.02 0.01 | 0.04 0.05 | -1.35 -1.37", "O4 | 0.33 -1.76 1.07 | 0.00 0.07 -0.01 | 0.03 0.03 | -1.31 -1.34", "O6 | -0.90 0.90 -1.74 | -0.15 0.15 -0.16 | 0.01 0.04 | -1.37 -1.39", "O7 | -1.88 -1.28 0.27 | -0.07 -0.06 -0.04 | 0.01 0.02 | -1.37 -1.38", "Hf1 | -1.12 -0.41 2.20 | 0.10 0.05 -0.06 | 0.00 0.02 | 2.58 2.60", "Hf2 | -0.52 -2.71 -0.75 | 0.01 0.00 -0.01 | 0.01 0.04 | 2.74 2.69", "Hf3 | -2.81 0.02 -1.16 | -0.06 -0.01 -0.03 | 0.01 0.06 | 2.75 2.71", "Hf4 | 1.56 -0.01 4.07 | -0.01 0.06 0.01 | 0.00 0.00 | 2.78 2.78", "Hf5 | -3.21 -3.04 1.49 | 0.03 0.04 -0.02 | 0.00 0.00 | 2.76 2.77", "Hf6 | -2.36 2.27 -3.87 | 0.04 -0.04 0.07 | 0.00 0.00 | 2.78 2.78"]}, "curves_in_HSE06": {"columns": "x | Q in u½Å | the cell's energy in eV above its own minimum, of Mo_i(+3) | of Mo_i(+2). Brackets mark a point that the curve leaves out, as one charge's electrons are changing their state there or before it, and a dash one that wasn't obtained.", "points": ["-0.76 | -3.81 | 2.666 | –", "-0.61 | -3.02 | 1.454 | (3.232)", "-0.43 | -2.17 | 0.642 | 2.303", "-0.27 | -1.36 | 0.223 | 1.735", "0.00 | 0.00 | 0.000 | 1.094", "0.25 | 1.25 | 0.128 | 0.636", "0.50 | 2.49 | 0.436 | 0.287", "0.75 | 3.74 | 0.829 | 0.072", "1.00 | 4.98 | 1.218 | 0.000", "1.35 | 6.71 | 1.819 | 0.150", "1.69 | 8.40 | 2.607 | 0.634", "1.99 | 9.91 | (3.576) | 1.439", "2.28 | 11.37 | – | 2.635"]}, "host_crystal": {"primitive_cell_Å": ["5.1136 0.0000 -0.0068", "0.0000 5.1816 0.0000", "-0.8647 0.0000 5.2237"], "supercell_matrix": [[-1, 2, -1], [1, 2, 1], [2, -1, -1]], "nearest_image_Å": 12.4, "means_over_directions_in_r²SCAN": {"optical_permittivity": 4.55, "static_permittivity": 17.6, "mean_longitudinal_optical_phonon_meV": 83}, "masses_of_one_band_and_valley_in_HSE06": {"electron": {"density_of_states": 1.6, "harmonic_mean": 1.3}, "hole": {"density_of_states": 3.1, "harmonic_mean": 2.7}}}, "notes_on_the_results": {"notes_with_values_in_HSE06_unless_they_name_another_method": ["At the other charge's structure Mo_i(+3) has a lower electronic state than the one whose values are given: by 0.23 eV in HSE06 (net spin 3 μB), 0.33 eV in DD-r²SCAN (net spin 3 μB), 0.31 eV in HISS (net spin 3 μB) and 0.18 eV in r²SCAN (net spin 3 μB).", "This Mo_i(+2) lies 0.45 eV above the lowest that was found at that charge, and so is metastable. The level between the two charges' lowest states is at 2.73 eV from the valence band's edge.", "At the other charge's structure Mo_i(+2) has a lower electronic state than the one whose values are given: by 0.70 eV in DD-r²SCAN (net spin 0 μB), 0.74 eV in HISS (net spin 0 μB) and 0.75 eV in r²SCAN (net spin 0 μB)."]}, "run_times": ["HSE06 relaxation and search for lower electronic states in our DFT code, 4 runs (145 atoms): 41 to 89 s each on one H200.", "HSE06 in our DFT code: both charges' relaxations, the points of both curves, and the searches for lower electronic states (145 atoms): 348 s on one H200.", "HSE06 relaxation of the perfect supercell, and band edges in the primitive cell, in our DFT code (144 atoms): 19 s on one H200.", "HSE06 electron–phonon couplings with the band edges in our DFT code (145 atoms): 202 s on one H200.", "DD-r²SCAN in our DFT code: both charges' relaxations, the points of both curves, and the searches for lower electronic states (145 atoms): 462 s on one H200.", "DD-r²SCAN relaxation of the perfect supercell, and band edges in the primitive cell, in our DFT code (144 atoms): 17 s on one H200.", "HISS in our DFT code: both charges' relaxations, the points of both curves, and the searches for lower electronic states (145 atoms): 417 s on one H200.", "HISS relaxation of the perfect supercell, and band edges in the primitive cell, in our DFT code (144 atoms): 49 s on one H200.", "r²SCAN in our DFT code: both charges' relaxations, the points of both curves, and the searches for lower electronic states (145 atoms): 1,604 s on 32 vCPUs (AMD EPYC).", "r²SCAN relaxation of the perfect supercell, and band edges in the primitive cell, in our DFT code (144 atoms): 20 s on 32 vCPUs (AMD EPYC)."]}